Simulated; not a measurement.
{"formula": "YPdCu4", "space_group": "F-43m", "property": "Bader charges", "method": {"name": "r²SCAN, with Bader's analysis of the density", "program": "our DFT code", "known_error": "In our tests on over 100 crystals, our DFT code's and VASP's mean charges of an element differed by 0.01 e in the median, and by about 0.3 e at most, in perchlorates, where our DFT code's match a calculation with all the electrons."}, "notes": ["A Bader charge is not an oxidation state: in a salt it's usually smaller, and in an alloy it also counts how the atoms share the space.", "Our own script averages the atoms' charges, and gives any maximum of the density on a bond between two like atoms of a non-metal or metalloid to those atoms.", "Electrons between the atoms, as in an electride, count as an atom's unless the density has a maximum there."], "caution": "The crystal's structure or ground state is in some doubt; see the notes after the results.", "values": {"mean_charges_e": {"Y": 1.7, "Pd": -0.7, "Cu": -0.25}, "mean_basin_volumes_Å3": {"Y": 13.7, "Pd": 19.5, "Cu": 13.3}}, "structure": {"cell": {"a": 7.014}, "sites": [["Y", "4a", 0, 0, 0], ["Pd", "4c", 0.25, 0.25, 0.25], ["Cu", "16e", 0.6239, 0.6239, 0.6239]], "relaxed_in": "r²SCAN", "starting_structure": "a calculated one, made by putting other elements into a structure from the Materials Project or the Crystallography Open Database and relaxing it with the learned potential PET-OMat"}, "ground_state": {"method": "r²SCAN", "program": "our DFT code", "energy_above_hull_meV_per_atom": 0, "magnetic_order": "none"}, "notes_on_the_results": {"notes": ["The remaining notes are on the crystal's structure and ground state.", "Learned potentials relaxed some other structures of this formula and put them higher, and DFT didn't calculate them, so one may still be lower."]}, "run_times": {"this_property": ["Our DFT code, r²SCAN single point with Bader charges (6 atoms, 1,024 k-points): 8 s on 4 vCPUs (AMD EPYC)."]}}